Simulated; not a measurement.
{"formula": "Ba2InMoO6", "space_group": "R-3m", "property": "electric field gradients and quadrupole couplings", "method": {"name": "r²SCAN+U (U = 2.7 eV on Mo)", "program": "dft", "known_error": "In our tests on 74 crystals, none a known magnet or with a U, 83 quadrupole couplings lay typically 10% from the measured ones, but small ones can be far off, and in four salts with nearly degenerate d orbitals Fe's Mössbauer splittings were mostly 1.6 to 3 times too large."}, "notes": ["The gradients are for atoms at rest. Vzz is the tensor's principal value of largest size. A coupling is the size of eQVzz/h, for the isotope's tabulated quadrupole moment Q (Stone, IAEA, INDC(NDS)-0833, 2021). A site's number counts its element's sites in the structure's order.", "Spin–orbit coupling is left out, which can move the gradients at and beside In. In our tests it moved some heavy elements' by next to nothing, and Bi's in Bi₂Se₃ by over half.", "The gradients are those of the magnetic state, whose order, uneven filling of the orbitals or slight distortion can give a site a gradient or an asymmetry that the structure's symmetry forbids. Where it makes a site's atoms differ, the largest is given. An NQR line leaves out the hyperfine field of that order, which would split it.", "The remaining notes are on the crystal's structure and ground state.", "The gap in r²SCAN+U may be too narrow, but a U on Mo or W can also open a gap in a crystal that is really a metal.", "r²SCAN+U can choose the wrong magnetic order, or give one to a crystal that really has none.", "A U can give moments to a compound with one d electron that really has none, as it does the metal SrVO₃, and VO₂, whose ions really pair."], "caution": "Some of these results are doubtful; see the notes after them.", "structure": {"cell": {"a": 5.946, "c": 29.203}, "sites": [["Ba", "6c", 0, 0, 0.1303], ["Ba", "6c", 0, 0, 0.2816], ["In", "6c", 0, 0, 0.4054], ["Mo", "3a", 0, 0, 0], ["Mo", "3b", 0, 0, 0.5], ["O", "18h", 0.1551, 0.8449, 0.4597], ["O", "18h", 0.1566, 0.8434, 0.0382]], "relaxed_in": "r²SCAN+U (U = 2.7 eV on Mo)", "starting_structure": "a calculated one from the Alexandria database"}, "values": {"sites": {"Ba1": {"Vzz_1e21_V_per_m2": 0.06, "asymmetry": 0.0, "isotope": "137Ba", "quadrupole_coupling_size_MHz": 0.343, "highest_NQR_line_MHz": 0.172}, "Ba2": {"Vzz_1e21_V_per_m2": -0.63, "asymmetry": 0.0, "isotope": "137Ba", "quadrupole_coupling_size_MHz": 3.61, "highest_NQR_line_MHz": 1.81}, "In": {"Vzz_1e21_V_per_m2": 0.34, "asymmetry": 0.0, "Vzz_axis": "along c", "isotope": "115In", "quadrupole_coupling_size_MHz": 6.3, "highest_NQR_line_MHz": 1.05}, "Mo1": {"Vzz_1e21_V_per_m2": -16.7, "asymmetry": 0.0, "isotope": "95Mo", "quadrupole_coupling_size_MHz": 8.88, "highest_NQR_line_MHz": 2.66}, "Mo2": {"Vzz_1e21_V_per_m2": -18.9, "asymmetry": 0.0, "isotope": "95Mo", "quadrupole_coupling_size_MHz": 10.1, "highest_NQR_line_MHz": 3.02}, "O1": {"Vzz_1e21_V_per_m2": -0.92, "asymmetry": 0.97, "isotope": "17O", "quadrupole_coupling_size_MHz": 0.567, "highest_NQR_line_MHz": 0.151}, "O2": {"Vzz_1e21_V_per_m2": 5.57, "asymmetry": 0.43, "isotope": "17O", "quadrupole_coupling_size_MHz": 3.45, "highest_NQR_line_MHz": 1.0}}}, "ground_state": {"method": "r²SCAN+U", "program": "dft", "energy_above_hull_meV_per_atom": 73, "magnetic_order": "ferromagnetic"}, "notes_on_the_results": {"notes": ["By Löwdin's projections, In's p orbital along the axis of Vzz holds 0.44 electrons, and the two across it 0.43 each on average. These counts move charge from anions to cations, so they compare only between sites with like neighbours, and to about 0.03 electron. In our tests an imbalance of under 0.2 electron followed the gradient poorly.", "Where the asymmetry is near 1, Vzz's sign and axis say little.", "The remaining notes are on the crystal's structure and ground state.", "The electrons with a U may settle in several states, and this is the lowest that a search found in this cell."]}, "run_times": {"this_property": ["r²SCAN+U single point with electric field gradients (20 atoms, 256 k-points, spin-polarised): 28 s on 16 vCPUs (Intel Xeon).", "r²SCAN+U single point (20 atoms, 256 k-points, spin-polarised): 32 s on 16 vCPUs (Intel Xeon).", "Together these used 16 vCPU-minutes."]}}